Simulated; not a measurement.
{"material": "amorphous SrTiO₃ on AlGaAs₂", "family": "amorphous insulators on silicon, germanium and other cubic channels", "design": {"channel": "AlGaAs2", "host": "Sr", "guest": "Ti", "share": 0.5, "nitrogen": 0}, "what": "one cell of amorphous SrTiO₃", "formula": "Sr21Ti21O63", "method": "Quenched from the melt with the learned potential PET-MAD, which also gave the vibrations, and relaxed with its cell in r²SCAN (our DFT code). The gap with vibrations is from one snapshot, so its difference from the gap at rest is noisy. A gap is at Γ. It passes over one filled level for every 20 anions, and up to as many empty ones that are spread over fewer than ten atoms. The optical permittivity is from r²SCAN in VASP.", "check_against_measurements": {"summary": "This method failed its check, against internal photoemission from one group on 12 channels and photoemission from seven groups on silicon. Between channels, a change in the insulator's conduction edge over the channel's valence edge was 0.68 eV off (root mean square), where 0.5 was allowed and predicting no change gives 0.70. A change of insulator was 0.69 eV off for electrons, against 0.64, and 0.87 for holes, against 0.92. Without silica, both were about twice as far off as predicting no change. Against internal photoemission, the conduction edges of insulators other than silica lay 0.5 eV too low on silicon, on average, and 0.5 eV too high on germanium. Barriers for holes were 0.7 eV too high on average, and Al₂O₃'s and HfO₂'s on silicon 0.9 to 2.3 eV too high. Nine of the alloy channels weren't compared, SiGe among them. The channel's gap, which the barrier for electrons subtracts, is unchecked, as are the density, the permittivity and the bonds.", "properties": {}}, "caveats": ["By our own rule, a cell is partly crystallised if its cations' strongest Bragg peak is over half a perfect crystal's. Glassy ones have 0.15 to 0.4 of it, and some lie between.", "The hybrid's gaps of these glasses can miss those of real films by about 2 eV either way. Silica's is 9.9 eV against a measured 8.9 (Afanas'ev and Stesmans, 2000)."], "quench_ps": 13.8, "partly_crystallised": false, "density_g_cm3": 4.022, "optical_permittivity_zz": 3.637, "gap_ev": {"r2scan": 3.985, "hse06": 5.167, "dielectric_dependent_pbe0": 6.186, "dielectric_dependent_pbe0_with_vibrations": 5.863}, "cations": {"Sr": {"anions_around": 6.571, "median_bond_angstrom": 2.559}, "Ti": {"anions_around": 5.095, "median_bond_angstrom": 1.911}}, "largest_force_left_ev_angstrom": 0.061, "structure_from_learned_potential": {"lattice_angstrom": [[11.715, 0.0, 0.0], [0.0, 11.715, 0.0], [0.0, 0.0, 11.715]], "sites_fractional": [["O", 0.791, 0.731, 0.8455], ["Ti", 0.6283, 0.3034, 0.7076], ["O", 0.5273, 0.3544, 0.604], ["O", 0.9811, 0.3334, 0.0828], ["O", 0.3766, 0.0618, 0.5465], ["O", 0.8895, 0.9744, 0.8708], ["Sr", 0.6874, 0.5648, 0.2428], ["Sr", 0.2026, 0.5673, 0.176], ["Ti", 0.6053, 0.8156, 0.0616], ["Sr", 0.1405, 0.9463, 0.8505], ["Sr", 0.4376, 0.459, 0.9228], ["Sr", 0.7239, 0.5221, 0.9154], ["Sr", 0.4163, 0.6884, 0.638], ["O", 0.0093, 0.8069, 0.7634], ["O", 0.2409, 0.9642, 0.0409], ["O", 0.1459, 0.1189, 0.4465], ["Sr", 0.7845, 0.2339, 0.4022], ["O", 0.4139, 0.2422, 0.9869], ["O", 0.2039, 0.1659, 0.8966], ["Ti", 0.3069, 0.1302, 0.0], ["O", 0.6192, 0.3724, 0.3469], ["O", 0.4889, 0.4246, 0.1365], ["Ti", 0.3333, 0.3341, 0.1456], ["Sr", 0.0885, 0.2465, 0.2618], ["O", 0.2671, 0.3949, 0.2682], ["O", 0.4378, 0.8043, 0.0206], ["O", 0.1587, 0.8881, 0.5321], ["O", 0.6104, 0.8651, 0.9094], ["O", 0.8318, 0.882, 0.2939], ["Ti", 0.5638, 0.3146, 0.2169], ["Ti", 0.0609, 0.2104, 0.5683], ["Sr", 0.4047, 0.4154, 0.427], ["O", 0.6416, 0.057, 0.3474], ["Ti", 0.6802, 0.9202, 0.2919], ["O", 0.2216, 0.3154, 0.5772], ["O", 0.8887, 0.6357, 0.2107], ["O", 0.0535, 0.0389, 0.2178], ["O", 0.4363, 0.2456, 0.2658], ["Sr", 0.9097, 0.7251, 0.0244], ["O", 0.6488, 0.8574, 0.4471], ["Ti", 0.3633, 0.907, 0.1177], ["O", 0.445, 0.0306, 0.1214], ["Ti", 0.9276, 0.4153, 0.6924], ["Ti", 0.4729, 0.7235, 0.3548], ["O", 0.0239, 0.628, 0.4076], ["Ti", 0.7547, 0.7767, 0.5251], ["O", 0.3025, 0.4173, 0.7756], ["Sr", 0.2125, 0.7466, 0.3996], ["O", 0.8688, 0.1918, 0.2197], ["O", 0.4047, 0.8041, 0.4636], ["Sr", 0.5735, 0.9944, 0.5917], ["O", 0.158, 0.0944, 0.6686], ["O", 0.5184, 0.8478, 0.7201], ["Ti", 0.9169, 0.7245, 0.3365], ["O", 0.0539, 0.8101, 0.2758], ["O", 0.7746, 0.6698, 0.4047], ["O", 0.3555, 0.6621, 0.2789], ["O", 0.0305, 0.5585, 0.0412], ["O", 0.2597, 0.5726, 0.5635], ["O", 0.5304, 0.5978, 0.4244], ["Sr", 0.8809, 0.0172, 0.0878], ["O", 0.7752, 0.3362, 0.6501], ["O", 0.0797, 0.491, 0.7129], ["O", 0.7916, 0.4401, 0.103], ["O", 0.6284, 0.1489, 0.7298], ["O", 0.7599, 0.8879, 0.667], ["Sr", 0.1047, 0.3747, 0.9129], ["Ti", 0.4339, 0.8756, 0.8594], ["Sr", 0.0476, 0.6795, 0.6147], ["Ti", 0.6415, 0.7537, 0.7764], ["O", 0.2757, 0.8975, 0.2486], ["O", 0.3099, 0.8105, 0.8063], ["Sr", 0.8489, 0.1457, 0.7586], ["Ti", 0.9487, 0.4783, 0.1414], ["O", 0.2688, 0.4326, 0.0408], ["Sr", 0.6922, 0.4997, 0.5212], ["O", 0.5587, 0.6373, 0.8241], ["Sr", 0.3378, 0.2077, 0.7261], ["O", 0.6906, 0.9355, 0.12], ["O", 0.6832, 0.6875, 0.065], ["O", 0.9089, 0.8038, 0.5036], ["Sr", 0.9852, 0.9757, 0.4165], ["Ti", 0.8216, 0.2732, 0.0957], ["O", 0.9305, 0.1289, 0.5487], ["Sr", 0.4186, 0.058, 0.3326], ["O", 0.6776, 0.6825, 0.6302], ["O", 0.0079, 0.2755, 0.7089], ["O", 0.6066, 0.3656, 0.846], ["O", 0.0368, 0.8766, 0.0466], ["O", 0.8902, 0.45, 0.8307], ["O", 0.8299, 0.4382, 0.3622], ["Ti", 0.9635, 0.4712, 0.417], ["O", 0.5525, 0.8162, 0.2381], ["O", 0.0399, 0.4575, 0.2677], ["O", 0.6621, 0.2373, 0.1264], ["Ti", 0.8678, 0.8557, 0.7803], ["Ti", 0.2236, 0.026, 0.5473], ["Sr", 0.5924, 0.1251, 0.963], ["O", 0.4034, 0.0264, 0.8762], ["O", 0.0116, 0.3273, 0.4658], ["O", 0.9059, 0.5179, 0.5701], ["Ti", 0.217, 0.4497, 0.6523], ["O", 0.2457, 0.1994, 0.131], ["O", 0.8173, 0.1856, 0.9707], ["Ti", 0.1202, 0.9157, 0.1707]]}, "structure_after_r2scan": {"lattice_angstrom": [[11.913, -0.136, -0.011], [-0.136, 11.723, 0.253], [-0.011, 0.253, 11.398]], "sites_fractional": [["O", 0.7745, 0.7249, 0.8337], ["Ti", 0.6321, 0.2954, 0.7029], ["O", 0.5369, 0.359, 0.5997], ["O", 0.9904, 0.3412, 0.0877], ["O", 0.3589, 0.0453, 0.5627], ["O", 0.8594, 0.963, 0.8754], ["Sr", 0.6991, 0.5712, 0.2319], ["Sr", 0.2235, 0.571, 0.1558], ["Ti", 0.6069, 0.8313, 0.0567], ["Sr", 0.1366, 0.9384, 0.8667], ["Sr", 0.4424, 0.4435, 0.9082], ["Sr", 0.726, 0.5148, 0.9058], ["Sr", 0.354, 0.7188, 0.6547], ["O", 0.9901, 0.805, 0.7777], ["O", 0.2486, 0.9398, 0.0547], ["O", 0.1444, 0.093, 0.4539], ["Sr", 0.7845, 0.2363, 0.4094], ["O", 0.4176, 0.2358, 0.0031], ["O", 0.2109, 0.1478, 0.9187], ["Ti", 0.3177, 0.116, 0.0244], ["O", 0.6313, 0.381, 0.3442], ["O", 0.4969, 0.428, 0.1279], ["Ti", 0.3435, 0.3333, 0.1489], ["Sr", 0.0865, 0.2533, 0.2602], ["O", 0.2814, 0.4038, 0.2677], ["O", 0.4429, 0.8162, 0.0227], ["O", 0.1802, 0.8452, 0.5709], ["O", 0.6082, 0.8642, 0.8947], ["O", 0.8142, 0.9031, 0.2867], ["Ti", 0.5726, 0.3208, 0.2163], ["Ti", 0.064, 0.1979, 0.5778], ["Sr", 0.4199, 0.4245, 0.4273], ["O", 0.651, 0.0685, 0.3665], ["Ti", 0.6698, 0.9437, 0.2847], ["O", 0.2172, 0.2932, 0.5756], ["O", 0.9031, 0.6411, 0.2056], ["O", 0.0567, 0.0499, 0.2085], ["O", 0.4466, 0.2541, 0.2755], ["Sr", 0.9146, 0.7277, 0.0052], ["O", 0.6298, 0.8453, 0.4285], ["Ti", 0.3669, 0.8851, 0.1536], ["O", 0.4275, 0.0257, 0.1481], ["Ti", 0.9316, 0.4063, 0.6881], ["Ti", 0.4833, 0.7387, 0.3504], ["O", 0.0285, 0.6285, 0.4148], ["Ti", 0.7478, 0.7812, 0.5109], ["O", 0.296, 0.395, 0.7737], ["Sr", 0.2138, 0.7425, 0.3946], ["O", 0.8745, 0.1931, 0.2265], ["O", 0.4044, 0.7931, 0.4654], ["Sr", 0.5661, 0.9912, 0.5731], ["O", 0.1481, 0.0746, 0.6837], ["O", 0.5048, 0.8396, 0.714], ["Ti", 0.927, 0.7221, 0.3409], ["O", 0.0459, 0.8247, 0.2892], ["O", 0.7776, 0.6714, 0.3985], ["O", 0.3595, 0.718, 0.2434], ["O", 0.0445, 0.5668, 0.0345], ["O", 0.2826, 0.5482, 0.5503], ["O", 0.5365, 0.5999, 0.3836], ["Sr", 0.8781, 0.0168, 0.0891], ["O", 0.7792, 0.3283, 0.6473], ["O", 0.0866, 0.4817, 0.6975], ["O", 0.807, 0.4496, 0.0936], ["O", 0.6263, 0.1412, 0.7203], ["O", 0.7561, 0.8958, 0.6443], ["Sr", 0.1114, 0.3656, 0.911], ["Ti", 0.4357, 0.8845, 0.8658], ["Sr", 0.0283, 0.6797, 0.6262], ["Ti", 0.6237, 0.7447, 0.7676], ["O", 0.2577, 0.913, 0.2731], ["O", 0.3033, 0.8266, 0.8218], ["Sr", 0.8425, 0.1373, 0.7565], ["Ti", 0.9609, 0.4898, 0.1409], ["O", 0.2761, 0.4256, 0.0339], ["Sr", 0.6972, 0.5037, 0.5153], ["O", 0.5515, 0.6231, 0.8247], ["Sr", 0.3303, 0.1864, 0.7377], ["O", 0.6759, 0.9671, 0.1067], ["O", 0.6933, 0.7114, 0.0688], ["O", 0.9069, 0.8047, 0.497], ["Sr", 0.9645, 0.9867, 0.4032], ["Ti", 0.8328, 0.2797, 0.0974], ["O", 0.9319, 0.1226, 0.554], ["Sr", 0.3457, 0.0899, 0.3362], ["O", 0.6776, 0.6832, 0.6202], ["O", 0.0096, 0.2643, 0.7167], ["O", 0.6133, 0.3478, 0.8481], ["O", 0.032, 0.8814, 0.0496], ["O", 0.8958, 0.4557, 0.8226], ["O", 0.8451, 0.4379, 0.3498], ["Ti", 0.9731, 0.4664, 0.4154], ["O", 0.5442, 0.8399, 0.2257], ["O", 0.0573, 0.4687, 0.2683], ["O", 0.6732, 0.2495, 0.1273], ["Ti", 0.8492, 0.8552, 0.7722], ["Ti", 0.2131, 0.9989, 0.5669], ["Sr", 0.5996, 0.135, 0.9669], ["O", 0.4163, 0.035, 0.8853], ["O", 0.0148, 0.3207, 0.4685], ["O", 0.9049, 0.5115, 0.5656], ["Ti", 0.2201, 0.4322, 0.6414], ["O", 0.2574, 0.1927, 0.1564], ["O", 0.8286, 0.1934, 0.9713], ["Ti", 0.1204, 0.9244, 0.1728]]}, "run_times": ["r²SCAN and HSE06 on the channel's crystal in our DFT code (8 atoms): 41 s on 16 vCPUs (AMD EPYC).", "melt, quench and vibrations of the glass with PET-MAD, 6 runs (105 atoms): 3,037 to 3,179 s each on 4 vCPUs (AMD EPYC).", "r²SCAN relaxation of the glass in our DFT code, 6 runs (105 atoms): 158 to 1,038 s each on 16 vCPUs (AMD EPYC, Intel Xeon).", "levels of the glass in our DFT code, once with HSE06 and twice with dielectric-dependent PBE0, 6 runs (105 atoms): 430 to 1,844 s each on 16 vCPUs (AMD EPYC, Intel Xeon).", "melt and quench of the insulator on the channel with PET-MAD, 10 runs (230 atoms): 1,065 to 1,480 s each on 16 vCPUs (AMD EPYC).", "r²SCAN relaxation of the stack in our DFT code, 10 runs (230 atoms): 294 to 500 s each on 16 vCPUs (AMD EPYC, Intel Xeon)."]}